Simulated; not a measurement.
{"formula": "K2Sc2HfTe6", "space_group": "C2/m", "property": "orbital make-up of the electronic states", "method": {"name": "r²SCAN+rVV10, with Löwdin's projections of the states", "program": "our DFT code", "known_error": "In our tests on 61 crystals, our DFT code and VASP agreed within 0.05 eV on a centre and 1 point on a share nine times in ten, but another choice of orbitals often changes a share by 10 to 60% of itself, and typically moves a centre by 0.1 eV, or by 0.3 for an early metal's d and 0.7 for a metal's p."}, "notes": ["Our DFT code projects the states on free atoms' orbitals, made orthogonal by Löwdin's method, and our own script averages over energy, so counts and shares are approximate.", "A shell's centre is the mean energy of the middle 80% of its filled states, over all its element's atoms, and its marks are the means around their 10% and 90% points. Its count includes its share of the bonds, so a formally empty shell has one too.", "Energies are from the valence-band top, and states are counted down to −17 eV. A shell may have gaps between its marks, so its centre is a mean and needn't be a level. Weight in a distant band can pull a mark far out, and the centre too.", "The shares of the highest filled and the lowest empty state are means over any states that are degenerate with them. Those within 0.3 eV can differ, since a flatter band nearby can outweigh that state.", "The rest of the states lies in shells that aren't named, such as most elements' outer s, or in no orbital, as between the atoms. Most metals' empty p shells aren't projected on, so their neighbours' counts and shares take in part of that weight.", "The d shell of Sc is wide enough to take in part of the neighbours' states, so its weight in the filled states can be too high.", "These states are calculated without spin–orbit coupling, which would split Hf 5d and Te 5p.", "The remaining notes are on the crystal's structure and ground state.", "Without spin–orbit coupling, a narrow gap in r²SCAN+rVV10 of a compound of Sb, Te, Hg or Tl can be too wide as well as too narrow.", "With spin–orbit coupling a gap in r²SCAN+rVV10 is usually too narrow, so it needn't be nearer the real one than the gap without."], "structure": {"cell": {"a": 7.218, "b": 12.491, "c": 8.621, "beta": 106.48}, "sites": [["K", "4g", 0, 0.1673, 0], ["Sc", "4h", 0, 0.3317, 0.5], ["Hf", "2c", 0, 0, 0.5], ["Te", "4i", 0.2646, 0, 0.3006], ["Te", "8j", 0.2348, 0.163, 0.7013]], "relaxed_in": "r²SCAN+rVV10", "starting_structure": "a calculated one from the Alexandria database"}, "values": {"filled_shells": {"K 3p": {"electrons_per_atom": 6.0, "centre_eV": -14.47, "lower_mark_eV": -14.5, "upper_mark_eV": -14.4}, "Sc 3d": {"electrons_per_atom": 1.7, "centre_eV": null, "lower_mark_eV": null, "upper_mark_eV": -1.3}, "Hf 5d": {"electrons_per_atom": 2.7, "centre_eV": null, "lower_mark_eV": null, "upper_mark_eV": -1.8}, "Te 5s": {"electrons_per_atom": 1.8, "centre_eV": -10.8, "lower_mark_eV": -11.4, "upper_mark_eV": -9.7}, "Te 5p": {"electrons_per_atom": 4.7, "centre_eV": -2.37, "lower_mark_eV": -3.8, "upper_mark_eV": -1.1}}, "shares_within_0.3_eV_of_the_valence_band_top_percent": {"Te 5p": 92, "Sc 3d": 4, "Hf 5d": 2, "the rest": 2}, "shares_within_0.3_eV_of_the_conduction_band_bottom_percent": {"Sc 3d": 49, "Hf 5d": 32, "Te 5p": 9, "Te 5s": 1, "the rest": 9}, "shares_of_the_highest_filled_state_percent": {"Te 5p": 99, "the rest": 1}, "shares_of_the_lowest_empty_state_percent": {"Sc 3d": 48, "Hf 5d": 32, "Te 5p": 9, "Te 5s": 1, "the rest": 9}}, "ground_state": {"method": "r²SCAN+rVV10", "program": "our DFT code", "energy_above_hull_meV_per_atom": 7, "magnetic_order": "none"}, "notes_on_the_results": {"notes": ["Part of Sc 3d lies far down, among the s bands, which pull its lower mark down to −6.9 eV, and can pull its centre too, which comes out at −2.33 eV, so neither is given as a value.", "Part of Hf 5d lies far down, among the s bands, which pull its lower mark down to −8.6 eV, and can pull its centre too, which comes out at −3.11 eV, so neither is given as a value.", "The highest energy at which K 3p holds most of the states is −14.39 eV, and the next band begins 0.95 eV above that."]}, "run_times": {"this_property": ["Our DFT code, r²SCAN+rVV10 single point with density of states (11 atoms, 100 k-points, 567-point k-mesh for the density of states): 60 s on 16 vCPUs (Intel Xeon)."]}}